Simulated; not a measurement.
{"material": "amorphous SiO₂/largely crystalline HfO₂ with an oxide layer of 75% Al and 25% Sc", "family": "dipole layers between amorphous silica and largely crystalline hafnia", "design": {"dopant": "Sc", "codopant": "Al", "share": 75}, "added_cations_1e14_per_cm2": {"Al": 5.44, "Sc": 1.81}, "method": "Learned potentials made this structure. NEP89 quenched the two films, and PET-MAD relaxed them, and then, with every mass set to 25 u, melted the middle of the stack at 5000 K, held it at 3200 K for 4.5 ps, cooled it to 1400 K in 9 ps and then to 100 K, and relaxed it. r²SCAN at 500 eV (PAW, Γ point, dipole correction) then relaxed it for up to 12 steps, towards 0.12 eV/Å. Atoms tagged 0 stayed where the potentials put them, and those tagged 2 moved as one body. The undoped stacks' and crystalline oxides' values were calculated beforehand in the DFT code, with the same PAW files. A threshold shift is the vacuum step of a blank, which is the same stack with a layer of HfO₂, less this stack's.", "check_against_measurements": "This method missed its check: for six elements, differences between mean shifts were 0.32 V off, where 0.25 was allowed and predicting no change gives 0.44. That supports a large change's direction, and not its size. The other quantities are unchecked. Measured with Al alone, in other stacks: +40 mV for each 10¹⁴/cm² (Suarez-Segovia et al., IEEE Electron Device Letters), and +0.12 V for 0.56 nm of its oxide (Zheng et al., IEEE Transactions on Electron Devices, 2022). Measured with Sc alone, in other stacks: −0.05 V for a whole film of its oxide, with fixed charge taken out (Adachi et al., ECS Transactions 11(4), 157, 2007).", "limits": "There is no silicon channel, gate metal or fixed charge, and the layer was put at the interface by hand. The potentials have no explicit long-range electrostatics. PET-MAD's energies favour large dipoles more than r²SCAN's do, so it probably exaggerates differences between layers. The slab's free faces can set its gap. The melt's height is fixed by an assumed volume for each oxide, which the added thickness mostly repeats.", "note": "This is one small glass. Its step scatters from glass to glass by 0.6 to 1.2 V, depending on the layer, so only the mean of many is a prediction. A state's shares are as the DFT code divides it among the atoms, and another division would give other shares.", "zero_of_the_shifts": "The blank only adds HfO₂ to HfO₂, which should shift nothing, yet its vacuum step lies 0.26 ± 0.05 V from that of the stack with no layer, for an unknown cause. So the zero of these shifts is unsure by about that much, and those from the blank were mostly more negative than the measured ones.", "threshold_shift_of_all_cells_V": {"mean": 0.098, "standard_error": 0.076, "cells": 128, "mean_from_the_stack_with_no_layer": 0.363}, "r2SCAN": {"vacuum_step_hafnia_less_silica_eV": -1.612, "slab_gap_eV": 3.771, "highest_filled_state_shares": {"O": 0.94, "Si": 0.0, "Hf": 0.06, "Al": 0.0, "Sc": 0.0}, "lowest_empty_state_shares": {"O": 0.39, "Si": 0.0, "Hf": 0.6, "Al": 0.01, "Sc": 0.0}, "threshold_shift_V": -0.315, "largest_force_left_eV_per_angstrom": 3.244, "dopants": {"Al": {"effective_coordination_number": 4.07, "oxygen_bond_angstrom": 1.786, "share_of_its_oxygens_on_Si": 0.45, "share_of_its_oxygens_on_Hf": 0.77}, "Sc": {"effective_coordination_number": 4.25, "oxygen_bond_angstrom": 2.028, "share_of_its_oxygens_on_Si": 0.11, "share_of_its_oxygens_on_Hf": 0.89}}, "Si_O_Si_bridges": 41, "oxygens_on_one_Si": 14, "O_O_bonds": 0}, "structure_from_the_learned_potentials": {"cell_angstrom": [10.5, 10.5, 28.0], "elements": "O O O O Si O O Si Si Si O O Si O O O O Si Si O O O O O Si Si O Si O O O O O Si Si Si O Si Si Si Si O O O O O O Si O O O O O O O O O O Si Si Si O O Si O O Si O O O Si O O O O O Hf O O Hf O O O O Hf O O O O O O O Hf O Hf O Hf O O Hf O O Hf Hf Hf Hf O Hf Hf O O Hf O O Hf O O O O O O Hf Hf O Hf O O O O O Hf Hf Hf O O Hf O Hf O O Hf O O O Al Sc O O O Al Al Al O Al Al O O O O O O O Sc O", "tags": "10110100000110001001000101100101011111111000110110010101111011101001000121111222212212211111221112221112111221121212212121112112121222221221122211111111111111111111", "positions_angstrom": [[1.53, 7.288, 12.818], [8.428, 9.501, 7.167], [0.909, 2.216, 9.513], [10.275, 5.361, 10.039], [6.46, 1.243, 5.691], [8.202, 4.004, 11.319], [7.334, 5.438, 5.408], [0.918, 10.482, 6.205], [5.293, 10.36, 7.935], [8.407, 6.592, 5.866], [3.147, 2.494, 5.774], [8.493, 6.693, 11.321], [7.361, 7.782, 10.93], [2.041, 4.934, 5.744], [6.105, 4.55, 7.657], [6.341, 0.931, 7.283], [5.49, 0.094, 9.528], [0.314, 2.493, 8.018], [7.405, 8.448, 7.863], [2.14, 9.864, 9.661], [0.814, 1.424, 6.927], [8.409, 8.034, 5.036], [5.873, 8.886, 7.474], [4.649, 5.14, 9.908], [0.693, 5.272, 6.612], [6.996, 3.352, 12.217], [3.825, 0.901, 11.167], [3.574, 0.929, 5.819], [9.287, 2.164, 8.411], [5.055, 2.66, 9.371], [3.861, 0.274, 7.295], [3.363, 8.713, 11.598], [2.281, 0.068, 5.307], [0.72, 9.41, 9.003], [9.04, 9.7, 14.739], [2.712, 7.226, 11.685], [5.831, 4.503, 12.201], [0.801, 6.465, 9.404], [9.93, 1.461, 9.855], [9.269, 5.274, 11.346], [2.745, 10.177, 11.134], [7.872, 6.982, 7.358], [10.147, 10.115, 5.256], [5.003, 0.852, 5.021], [6.187, 1.987, 11.601], [0.198, 7.961, 9.487], [0.218, 3.897, 7.276], [5.165, 1.433, 10.411], [1.574, 0.017, 12.164], [9.927, 5.966, 5.841], [1.153, 6.205, 7.839], [5.966, 6.963, 11.018], [7.592, 0.254, 5.03], [7.694, 3.035, 16.864], [3.555, 4.084, 7.784], [9.63, 1.541, 11.434], [10.062, 9.696, 13.448], [10.105, 5.117, 12.7], [2.044, 1.573, 14.749], [6.264, 4.364, 6.026], [5.114, 5.662, 11.356], [10.048, 10.386, 9.516], [2.152, 6.568, 10.322], [4.898, 4.13, 8.698], [0.285, 7.062, 15.01], [6.743, 2.852, 5.576], [3.355, 4.049, 6.159], [2.233, 10.455, 15.005], [0.94, 9.397, 7.409], [4.732, 4.597, 5.47], [8.635, 9.6, 5.558], [7.561, 8.422, 9.468], [4.546, 9.594, 21.164], [8.722, 6.966, 17.3], [0.68, 0.078, 18.647], [5.09, 6.313, 16.858], [8.949, 4.913, 17.52], [7.315, 0.847, 22.924], [2.017, 9.592, 20.958], [0.775, 2.594, 22.546], [7.314, 7.85, 22.935], [5.153, 3.101, 17.916], [7.314, 4.343, 22.93], [4.871, 4.348, 22.972], [4.444, 9.485, 15.614], [4.871, 7.842, 22.975], [4.55, 2.596, 21.159], [1.962, 4.947, 14.459], [6.208, 7.852, 19.142], [5.847, 0.844, 18.618], [3.553, 4.882, 19.289], [3.34, 7.653, 19.295], [6.02, 2.595, 22.552], [9.793, 9.593, 21.167], [1.248, 8.687, 14.444], [3.839, 6.182, 12.26], [4.081, 1.463, 17.725], [4.873, 0.846, 22.975], [7.266, 6.103, 20.975], [6.018, 9.594, 22.556], [2.515, 5.392, 16.825], [6.669, 4.958, 18.404], [8.986, 2.42, 15.35], [0.77, 6.095, 22.548], [7.023, 2.712, 18.866], [2.229, 9.505, 18.848], [3.478, 9.907, 17.319], [3.432, 7.844, 21.444], [6.014, 6.095, 22.556], [8.65, 3.936, 19.272], [10.148, 4.087, 15.922], [8.679, 7.846, 21.457], [10.162, 9.299, 15.882], [7.264, 9.596, 20.971], [5.229, 6.151, 19.013], [4.549, 6.096, 21.156], [10.127, 4.348, 22.977], [7.511, 5.398, 15.786], [2.068, 7.848, 22.922], [4.825, 1.088, 15.861], [9.795, 6.098, 21.163], [1.943, 6.049, 18.74], [6.879, 9.642, 18.73], [2.144, 2.491, 16.142], [3.435, 4.346, 21.44], [3.242, 2.011, 13.762], [4.721, 4.302, 14.961], [2.021, 2.597, 20.958], [3.226, 0.792, 19.379], [2.068, 4.341, 22.915], [3.686, 5.935, 15.218], [3.437, 0.845, 21.441], [8.683, 4.346, 21.455], [10.128, 0.846, 22.975], [9.797, 2.598, 21.163], [0.773, 9.592, 22.548], [0.981, 7.883, 18.124], [8.685, 0.846, 21.452], [2.068, 0.842, 22.912], [9.76, 1.473, 16.776], [6.916, 7.25, 16.125], [2.019, 6.101, 20.962], [10.126, 7.843, 22.979], [7.27, 2.6, 20.969], [0.091, 0.752, 12.667], [5.133, 1.73, 14.005], [7.896, 8.535, 14.686], [5.565, 7.597, 14.558], [7.26, 2.886, 13.747], [6.45, 8.819, 13.554], [0.675, 5.917, 13.756], [9.946, 8.221, 17.324], [5.36, 10.163, 13.855], [9.624, 0.513, 18.176], [1.44, 4.157, 16.031], [3.044, 7.977, 15.13], [8.324, 1.032, 19.265], [0.282, 5.15, 18.289], [6.121, 9.107, 16.805], [8.795, 9.391, 18.083], [7.231, 8.92, 12.041], [0.482, 1.792, 14.1], [5.994, 4.268, 16.44], [8.308, 0.606, 14.708]]}, "structure_after_r2SCAN": {"cell_angstrom": [10.5, 10.5, 28.0], "elements": "O O O O Si O O Si Si Si O O Si O O O O Si Si O O O O O Si Si O Si O O O O O Si Si Si O Si Si Si Si O O O O O O Si O O O O O O O O O O Si Si Si O O Si O O Si O O O Si O O O O O Hf O O Hf O O O O Hf O O O O O O O Hf O Hf O Hf O O Hf O O Hf Hf Hf Hf O Hf Hf O O Hf O O Hf O O O O O O Hf Hf O Hf O O O O O Hf Hf Hf O O Hf O Hf O O Hf O O O Al Sc O O O Al Al Al O Al Al O O O O O O O Sc O", "tags": "10110100000110001001000101100101011111111000110110010101111011101001000121111222212212211111221112221112111221121212212121112112121222221221122211111111111111111111", "positions_angstrom": [[1.438, 7.423, 12.604], [8.428, 9.501, 7.167], [0.904, 2.201, 9.506], [10.338, 5.398, 10.025], [6.46, 1.243, 5.691], [8.208, 4.048, 11.138], [7.334, 5.438, 5.408], [0.918, 10.482, 6.205], [5.293, 10.36, 7.935], [8.407, 6.592, 5.866], [3.147, 2.494, 5.774], [8.45, 6.707, 11.222], [7.345, 7.841, 10.902], [2.041, 4.934, 5.744], [6.105, 4.55, 7.657], [6.341, 0.931, 7.283], [5.493, 0.112, 9.53], [0.314, 2.493, 8.018], [7.405, 8.448, 7.863], [2.109, 9.91, 9.621], [0.814, 1.424, 6.927], [8.409, 8.034, 5.036], [5.873, 8.886, 7.474], [4.621, 5.145, 9.889], [0.693, 5.272, 6.612], [7.021, 3.47, 12.096], [3.774, 0.986, 11.104], [3.574, 0.929, 5.819], [9.287, 2.164, 8.411], [5.065, 2.655, 9.313], [3.861, 0.274, 7.295], [3.351, 8.84, 11.575], [2.281, 0.068, 5.307], [0.688, 9.431, 8.996], [9.023, 9.983, 14.754], [2.709, 7.341, 11.593], [5.886, 4.641, 12.122], [0.831, 6.512, 9.385], [9.902, 1.48, 9.825], [9.264, 5.319, 11.263], [2.694, 10.265, 11.083], [7.872, 6.982, 7.358], [10.147, 10.115, 5.256], [5.003, 0.852, 5.021], [6.15, 2.089, 11.558], [0.166, 7.981, 9.469], [0.218, 3.897, 7.276], [5.144, 1.463, 10.378], [1.482, 0.104, 12.074], [9.927, 5.966, 5.841], [1.153, 6.205, 7.839], [5.917, 7.073, 10.885], [7.592, 0.254, 5.03], [7.664, 3.465, 16.671], [3.555, 4.084, 7.784], [9.526, 1.656, 11.366], [9.916, 9.985, 13.379], [10.034, 5.16, 12.649], [2.019, 1.878, 14.562], [6.264, 4.364, 6.026], [5.099, 5.768, 11.292], [10.025, 10.399, 9.534], [2.231, 6.68, 10.202], [4.898, 4.13, 8.698], [0.153, 7.309, 14.735], [6.743, 2.852, 5.576], [3.355, 4.049, 6.159], [2.167, 10.751, 14.766], [0.94, 9.397, 7.409], [4.732, 4.597, 5.47], [8.635, 9.6, 5.558], [7.582, 8.502, 9.454], [4.292, 9.954, 20.909], [8.959, 7.306, 17.435], [0.151, -0.355, 18.227], [5.048, 6.663, 16.775], [9.076, 5.248, 17.299], [7.061, 1.208, 22.669], [1.764, 9.952, 20.703], [0.521, 2.954, 22.292], [7.061, 8.21, 22.681], [5.015, 3.332, 17.406], [7.061, 4.703, 22.675], [4.618, 4.708, 22.718], [4.288, 9.794, 15.354], [4.618, 8.202, 22.72], [4.297, 2.956, 20.904], [1.975, 5.23, 14.332], [6.391, 8.1, 18.56], [5.524, 1.262, 18.531], [3.458, 5.175, 19.084], [3.291, 8.038, 19.097], [5.766, 2.955, 22.298], [9.54, 9.954, 20.912], [1.155, 8.892, 14.215], [3.844, 6.324, 12.195], [3.804, 1.821, 17.411], [4.619, 1.207, 22.72], [7.012, 6.463, 20.72], [5.765, 9.954, 22.301], [2.58, 5.727, 16.627], [6.202, 5.061, 18.52], [8.97, 2.802, 15.196], [0.516, 6.455, 22.294], [6.792, 3.107, 18.586], [2.125, 9.76, 18.595], [3.284, 10.229, 17.086], [3.178, 8.205, 21.189], [5.761, 6.456, 22.301], [8.467, 4.401, 19.03], [10.142, 4.475, 15.576], [8.425, 8.206, 21.202], [10.244, 9.559, 15.764], [7.011, 9.956, 20.716], [5.087, 6.536, 18.892], [4.295, 6.457, 20.901], [9.874, 4.708, 22.722], [7.533, 5.929, 15.953], [1.814, 8.208, 22.667], [4.623, 1.36, 15.623], [9.541, 6.458, 20.908], [1.868, 6.258, 18.477], [6.623, 10.131, 18.521], [2.124, 2.792, 15.979], [3.181, 4.706, 21.186], [3.182, 2.332, 13.539], [4.786, 4.735, 14.739], [1.768, 2.957, 20.703], [2.806, 1.17, 19.076], [1.815, 4.702, 22.66], [3.706, 6.301, 15.044], [3.183, 1.205, 21.186], [8.429, 4.707, 21.201], [9.874, 1.206, 22.721], [9.544, 2.958, 20.908], [0.52, 9.952, 22.293], [1.031, 7.986, 17.904], [8.432, 1.206, 21.198], [1.814, 1.203, 22.657], [9.89, 2.035, 16.696], [6.955, 7.789, 16.41], [1.765, 6.461, 20.707], [9.872, 8.203, 22.725], [7.017, 2.961, 20.714], [0.048, 0.952, 12.577], [5.076, 1.995, 13.833], [7.851, 8.854, 14.769], [5.488, 7.967, 14.619], [7.33, 3.073, 13.628], [6.458, 9.028, 13.566], [0.615, 6.068, 13.623], [9.978, 8.784, 17.405], [5.399, 10.439, 13.682], [9.366, 0.857, 17.831], [1.433, 4.503, 15.925], [2.932, 8.264, 14.882], [8.121, 1.332, 19.0], [0.487, 4.99, 17.94], [5.835, 9.594, 16.674], [8.316, 9.843, 17.448], [7.252, 8.934, 12.057], [0.456, 2.08, 13.925], [5.939, 4.751, 16.279], [8.322, 0.9, 14.852]]}, "run_times": ["melt and quench of 2 cells with the learned potential PET-MAD, 64 runs (164 atoms): 2,439 to 7,395 s each on 4 vCPUs (AMD EPYC, Intel Xeon).", "r²SCAN relaxation, 128 runs (164 atoms): 96 to 941 s each on 16 vCPUs (AMD EPYC, Intel Xeon).", "HSE06 single point, 4 runs (164 atoms): 360 to 808 s each on 16 vCPUs (AMD EPYC, Intel Xeon)."]}